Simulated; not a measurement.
{"film": "amorphous In–Ga–Zn oxide (In:Ga:Zn = 1:4:1)", "defect": "one H in an oxygen vacancy", "method": "Plane-wave PAW DFT in VASP 6.6.1, with the potentials In_d, Ga_d_GW, Zn, O and H, at 450 eV, in a periodic amorphous cell of about 72 metal atoms, made self-consistent at the one k-point (¼, ¼, ¼). Each run begins with a rough one in PBEsol, which in a charged cell gives a BRMIX warning, as it starts from neutral atoms. Every run is a single point at a structure that r²SCAN relaxed in our DFT code, in a cell that a learned potential had quenched. A defect's structure is a minimum from a search about one site. It needn't be the lowest there, nor its charge the stable one. The cell has one defect for about 100 O, and a uniform background cancels any charge. Its O are matched to the perfect film's by the least movement, which also names any vacant site, and a distance from the defect is from the nearest of that site and its H. r²SCAN and LAK are meta-GGAs, and HSE06 is a screened hybrid. A shift is a core electron's binding energy, as XPS sees it, less its element's mean in the perfect cell. An initial-state shift has no hole, and is that of the depth of r²SCAN's 1s level, for the metals too. A shift with the hole comes from the cost in total energy of taking an electron from one atom's O 1s, In 3d, Ga 2p or Zn 2p shell and out of the cell, while the valence electrons relax, without spin, and the atoms and the other core electrons are held. That cost less the 1s level's depth is set against its mean over eight O, or two atoms of that metal, drawn at random from the perfect cell, and the difference is added to the initial-state shift. A defect's cell is aligned with the perfect one on the levels of the half of the atoms that lie furthest from the defect. The atoms described are any hydroxyl's O, the nearest metal to any H on metal and, where electrons are trapped, the nearby metal or pair of metals whose spheres gain most s electrons in r²SCAN. Beside an H, those must also match the metals that hold the electrons in our DFT code. If that leaves no O or no metal, the most changed one is added, which is that within 4 Å whose 1s level the defect moves most, up or down. In, Ga and Zn count as bonded to O within 2.65, 2.35 and 2.5 Å, and to H within 2.45, 2.2 and 2.25, and H to O within 1.3.", "film's_making": "The film is modelled by 8 cubic, periodic and stoichiometric cells of 174 atoms, with no surface and no hydrogen of their own. A learned potential cooled each from a melt, at 10 K/ps from 1,900 to 700 K, at no pressure. r²SCAN relaxed the cells to zero pressure, though a cube keeps a shear stress of about 1 GPa, and aged them: it put a vacancy (neutral, and +2) or a proton at each O, or a hydride beside each metal atom, relaxed, undid that and relaxed again, and kept any form that was over 0.04 eV lower with no O–O or metal–metal bond. A wider search can still find lower ones. A sputtered or ALD film isn't made so, and its structure may differ.", "known_errors": "An initial-state shift can have the wrong sign beside a defect: in our first 450 or so defects, r²SCAN's hole added 0.4 to 1.0 eV at a hydroxyl, and took 0.3 to 1.0 eV from a metal with trapped electrons, 0.2 ± 0.1 from a hydride's metal and 0.1 ± 0.2 from an O beside a vacancy. Beside a charged defect that was alone, with no free carriers, the shifts would be roughly 0.2 eV higher for each positive charge and lower for each negative one, which can be 100% of them, and that isn't added. The few drawn atoms leave the zero of the shifts with a hole unsure by about 0.04 eV, or 8% of a shift of 0.5 eV. In five defects' cells, a cutoff of 600 eV or four k-points moved r²SCAN's shifts by at most 0.01 eV, or 2% of their mean size. Between gases, such shifts were within about 5% of those of PySCF with all electrons, though each metal had only two or three gases. No larger cell was tried, and no second code has repeated a film.", "lab_check": "Against hydroxyls' measured O 1s shifts in eight crystalline hydroxides and oxyhydroxides, r²SCAN's were 14% (0.16 eV) off on average, mostly too small, which passes our bar of 25%. LAK's and HSE06's were 12% off. In amorphous InGaZnO₄, ZnGa₂O₄ and ZnAl₂O₄, seven separations of O 1s from a metal's line, less the same in that metal's own oxide, were 92% (0.23 eV) off in r²SCAN, which misses that bar, though the sources themselves scatter by 0.1 to 0.3 eV. The shifts of metal–metal bonds in GaSe and InSe had the right sign and were 33% too small, but are too few for a test. No shift at a vacancy or a hydride was checked.", "series": "XPS shifts: single H atoms in oxygen vacancies in amorphous In–Ga–Zn oxide (In:Ga:Zn = 1:4:1)", "cell": {"name": "cell 7, site 170", "atoms_with_no_defect": "In12 Ga48 Zn12 O102", "side_Å": 12.89, "film's_density_g/cm³": 5.53}, "charge": "−1", "hydrogen_is": "H on metal", "metals_about_the_vacant_site_in_the_perfect_film": "Ga2Zn", "atoms_within_4_Å_of_the_defect_or_described_below,_by_their_numbers_in_this_cell,_xyz_in_Å": "the vacant site: 1.30 0.56 -1.27; H 173: 0.00 0.00 0.00; Ga 22: 0.19 1.46 -0.90; Ga 27: 2.60 1.08 -1.93; Zn 67: 1.00 -1.32 -0.30; O 79: -1.60 1.08 -1.45; O 116: -0.07 2.39 0.74; O 149: -0.34 -1.79 -1.84; Zn 66: -2.05 -0.69 -1.50; O 108: 0.10 -2.48 0.96; Ga 15: -0.69 1.42 2.17; O 160: 0.28 -0.08 2.69; O 158: 2.56 -0.57 0.85; O 148: 2.24 1.43 -3.85; O 155: -0.15 2.91 -2.27; O 115: 4.12 -0.25 -1.86; Zn 65: -0.55 -1.80 2.63; O 87: 3.81 2.56 -1.97; O 103: 2.27 -2.67 -1.18; Ga 45: 2.15 -0.36 2.60; O 105: -2.44 0.90 2.24; Zn 68: 0.36 2.24 -4.20; O 130: 1.70 -1.49 -4.10; In 7: 4.04 -1.61 -0.17; O 143: -3.53 -1.16 -0.27; Ga 49: 0.06 -2.16 -3.65; Zn 60: 1.18 3.87 0.79; In 8: 3.28 -2.35 -3.03; Ga 55: -1.20 -3.48 -1.53", "about_this_form": ["A wider search in r²SCAN has since found a lower form at this site and charge.", "Its H is bonded as at charge +1, and metals nearby trap the two further electrons. Except in Ga-rich films with no In, such forms nearly always lie over their site's form at +1 in HSE06, even with the Fermi level at the conduction edge."], "atoms": [{"line": "O 1s of atom 79", "is": "the most changed O within 4 Å", "neighbours_(and_how_many_O_each_metal_has)": "Ga at 1.83 Å (5 O), Zn at 1.83 Å (4 O), Ga at 1.92 Å (3 O)", "from_the_defect_Å": 2.42, "in_the_perfect_film": "Ga at 1.85 Å (4 O), Zn at 1.85 Å (4 O), Ga at 1.87 Å (5 O)", "moved_from_there_Å": 0.17, "initial-state_shift_in_r²SCAN_eV": -0.55, "of_which_the_change_from_the_perfect_film_eV": -0.56, "shift_with_the_hole_eV": {"r²SCAN": -0.51, "LAK": -0.55, "HSE06": -0.56}}, {"line": "Zn 2p of atom 67", "is": "the nearest metal to an H on metal", "neighbours": "O at 1.93, 2.06, 2.08 and 2.10 Å; H at 1.68 Å; nearest metal Ga at 2.96 Å", "from_the_defect_Å": 1.68, "in_the_perfect_film": "O at 1.95, 2.02, 2.04, 2.09 and 2.10 Å; nearest metal In at 3.00 Å", "moved_from_there_Å": 0.18, "initial-state_shift_in_r²SCAN_eV": -0.3, "of_which_the_change_from_the_perfect_film_eV": 0.24, "shift_with_the_hole_eV": {"r²SCAN": -0.61, "LAK": -0.65, "HSE06": -0.68}}, {"line": "Ga 2p of atom 27", "is": "a metal with a share of the trapped electrons", "neighbours": "O at 1.91, 1.98 and 2.02 Å; nearest metal Ga at 2.65 Å", "from_the_defect_Å": 1.55, "in_the_perfect_film": "O at 1.82, 1.85, 1.88 and 1.88 Å; nearest metal In at 3.06 Å", "moved_from_there_Å": 0.34, "s_electrons_gained_in_r²SCAN": 0.16, "initial-state_shift_in_r²SCAN_eV": -0.07, "of_which_the_change_from_the_perfect_film_eV": -0.18, "shift_with_the_hole_eV": {"r²SCAN": -0.54, "LAK": -0.52, "HSE06": -0.58}}], "other_atoms_within_4_Å": {"columns": "the atom (and its neighbours), its distance from the defect in Å, its initial-state shift in r²SCAN, and the change in that from the perfect film, in eV", "rows": ["Ga 22 (3 O and 1 H, was 4 O) 1.48 -0.26 -0.06", "O 116 (Ga2Zn) 2.50 -0.29 -0.37", "O 149 (Ga2Zn2) 2.59 0.01 -0.06", "Zn 66 (4 O) 2.64 0.03 -0.19", "O 108 (GaZn2) 2.66 -0.77 -0.12", "Ga 15 (4 O) 2.69 0.03 -0.03", "O 160 (Ga2Zn) 2.70 -0.16 0.00", "O 158 (InGaZn) 2.71 -0.60 0.17", "O 148 (In2GaZn) 2.88 0.10 -0.15", "O 155 (Ga3Zn) 2.94 -0.54 -0.41", "O 115 (In2Ga2) 2.99 0.30 -0.34", "Zn 65 (4 O) 3.23 -0.10 -0.02", "O 87 (InGa2) 3.29 -0.03 -0.13", "O 103 (In2GaZn) 3.37 -0.53 -0.02", "Ga 45 (4 O) 3.40 -0.25 0.04", "O 105 (InGa2) 3.43 0.00 0.00", "Zn 68 (5 O) 3.51 0.10 -0.09", "O 130 (In2Ga) 3.52 0.17 -0.07", "In 7 (6 O) 3.66 -0.37 -0.05", "O 143 (InGaZn) 3.72 -0.37 0.06", "Ga 49 (4 O) 3.82 0.28 -0.05", "Zn 60 (4 O) 3.91 -0.38 -0.10", "In 8 (6 O) 3.93 -0.42 0.01", "Ga 55 (5 O) 3.98 0.41 0.04"]}, "initial-state_shifts_in_r²SCAN_of_the_cell's_101_O": {"mean_change_from_the_perfect_film_of_the_14_within_4_Å_eV": -0.14, "greatest_eV": {"here": 1.21, "at_the_same_sites_in_the_perfect_film": 1.22}, "number_over_+0.8_eV": {"here": 3, "at_the_same_sites_in_the_perfect_film": 3}}, "rough_addition_to_the_shifts_beside_the_defect_if_it_were_alone,_with_no_background_or_free_carriers,_as_a_point_charge_in_the_film's_calculated_static_permittivity_eV": -0.22, "mean_seconds_for_one_hole_on_16_vCPUs,_with_the_last_two_starting_from_r²SCAN's_orbitals": {"the start in PBEsol": 322, "r²SCAN": 497, "LAK": 480, "HSE06": 3048}, "run_times": ["r²SCAN ground state, with core levels and field gradients, in VASP, 2 runs (174 atoms): 881 to 1,017 s each on 16 vCPUs (AMD EPYC).", "single points with a core hole in r²SCAN, then LAK, then HSE06, in VASP, 3 runs (174 atoms): 3,805 to 4,807 s each on 16 vCPUs (AMD EPYC, Intel Xeon).", "LAK ground state, with core levels and field gradients, in VASP (174 atoms): 710 s on 16 vCPUs (AMD EPYC).", "HSE06 ground state, with core levels and field gradients, in VASP (174 atoms): 3,541 s on 16 vCPUs (Intel Xeon)."]}